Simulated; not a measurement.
{"formula": "YHfCo4", "space_group": "F-43m", "property": "relaxed structure and formation energy", "method": {"name": "r²SCAN", "program": "dft", "known_error": "On magnetic metals in our tests, it missed measured formation enthalpies by 0.08 eV per atom and volumes by 2% on average. Its competing phases and elements may have used any of our builds. Put on one zero, their energies agreed within 0.13 meV per atom in nine of ten, but about one magnetic run in fifty ended in another state."}, "notes": ["A learned potential took the relaxation's first steps, and DFT finished it. No distortion of lower symmetry was looked for, except any that an order of spins or orbitals brings, so the crystal may be unstable against one.", "The values with spin–orbit coupling rest on a further run, with no atom moved and the spins started along c. All the others leave it out.", "The hull is built from a list of measured and predicted phases of these elements, in the same method. Most of those were relaxed by a learned potential and then loosely by DFT, which in a few left the potential's cell as it was.", "In our tests the cohesive energies of 22 transition metals missed by 0.4 eV per atom on average, and a compound carries its elements' errors in proportion.", "The states at the Fermi level are averaged over about 0.1 eV.", "The formation energy is relative to hcp Y (ferromagnetic in r²SCAN, unlike the real metal; the moments lower that metal by about 40 meV per Y atom), hcp Hf and ferromagnetic fcc Co (lower in r²SCAN than its usual form).", "Our list of phases has no other structure of this formula, so none was compared.", "r²SCAN puts the magnetic metals Cr, Fe and Co too low in energy beside many of their compounds, so one that has been made can seem unstable, most of all where that element is among its competing phases. In our tests, the formation energies of CoSb, Co₂P, Zr₂Co, HfCo₂, FeGe, FeSi and Cr₃Si lay about 0.1 to 0.2 eV per atom above measured ones, but those of Pt's alloys with Cr or Fe (CrPt₃, FePt, FePt₃ and Fe₃Pt) lay about as far below.", "r²SCAN can give a metal moments that are too large, or that the real one lacks, and can choose the wrong order."], "values": {"formation_energy_eV_per_atom": -0.128, "energy_above_hull_meV_per_atom": 98, "cohesive_energy_eV_per_atom": 5.03, "band_gap_eV": 0.0, "states_at_fermi_level_per_eV_per_atom": 0.81, "unenhanced_sommerfeld_coefficient_mJ_per_K2_per_mol_of_atoms": 1.9, "density_g_per_cm3": 9.65, "volume_Å3_per_atom": 14.43, "magnetic_order": "ferromagnetic", "kind_of_order_is_decided_in_this_method": true, "net_moment_μB_per_formula_unit": 3.76, "formation_energy_with_spin_orbit_eV_per_atom": -0.131, "band_gap_with_spin_orbit_eV": 0.0, "states_at_fermi_level_with_spin_orbit_per_eV_per_atom": 0.79, "dimensions_of_bonding": 3, "is_polar": false, "nearest_neighbours_Å": {"Co–Co": 2.47, "Hf–Co": 2.91, "Y–Co": 2.91}, "neighbours": {"Y": "12 Co at 2.91 Å and 4 Hf at 3.04 Å", "Hf": "12 Co at 2.91 Å and 4 Y at 3.04 Å", "Co": "6 Co (3 at 2.47 and 3 at 2.50 Å), 3 Hf at 2.91 Å and 3 Y at 2.91 Å [icosahedron]"}, "lowest_mixture_of_other_formulas": [{"formula": "Y3Co8", "space_group": "Im-3m", "share_of_atoms": 0.611, "formation_energy_eV_per_atom": -0.14, "structure_is_by_analogy": true}, {"formula": "HfCo", "space_group": "Pm-3m", "share_of_atoms": 0.294, "formation_energy_eV_per_atom": -0.412, "structure_is_from": "the Materials Project"}, {"formula": "Hf6Co23", "space_group": "Fm-3m", "share_of_atoms": 0.095, "formation_energy_eV_per_atom": -0.211, "structure_is_from": "the Materials Project"}], "energy_above_that_mixture_meV_per_atom": 98}, "structure": {"cell": {"a": 7.023}, "sites": [["Y", "4a", 0, 0, 0], ["Hf", "4c", 0.25, 0.25, 0.25], ["Co", "16e", 0.6244, 0.6244, 0.6244]], "relaxed_in": "r²SCAN", "before_relaxation": {"source": "a calculated one from the Alexandria database", "space_group": "F-43m", "cell": {"a": 7.022}, "sites": [["Y", "4a", 0, 0, 0], ["Hf", "4c", 0.25, 0.25, 0.25], ["Co", "16e", 0.6243, 0.6243, 0.6243]]}}, "run_times": {"relaxation_and_ground_state": ["The learned potential PET-OMat, first guess at the structure, which DFT may not use (6 atoms): 10 s on 4 vCPUs (AMD EPYC).", "r²SCAN single point, 2 runs (6 atoms, spin-polarised): 15 s (5×5×5 k-mesh) and 25 s (8×8×8 k-mesh, light settings) on 4 vCPUs (AMD EPYC).", "r²SCAN relaxation (6 atoms, 432 k-points, spin-polarised, 4 steps): 19 s on 4 vCPUs (AMD EPYC).", "r²SCAN relaxation, 4 runs (spin-polarised): from 11 s (6 atoms, 432 k-points, 2 steps) to 39 s (12 atoms, 256 k-points, 7 steps) on 16 vCPUs (AMD EPYC), summing to 1.7 min.", "r²SCAN single point, 9 runs: from 7 s (6 atoms, 8×8×8 k-mesh, light settings) to 50 s (12 atoms, 256 k-points, spin-polarised, light settings) on 4 vCPUs (AMD EPYC), summing to 4.3 min.", "r²SCAN single point, 2 runs (12 atoms, spin-polarised): 11 s (256 k-points, light settings) and 25 s (500 k-points) on 16 vCPUs (AMD EPYC).", "r²SCAN single point with band energies (6 atoms, 1,024 k-points, bands at 96 k-points, spin-polarised): 33 s on 4 vCPUs (AMD EPYC).", "r²SCAN single point with density of states (6 atoms, 6×6×6 k-mesh, 12×12×12 k-mesh for the density of states, spin-polarised): 22 s on 4 vCPUs (AMD EPYC).", "r²SCAN+SOC single point with density of states (6 atoms, 6×6×6 k-mesh, 12×12×12 k-mesh for the density of states): 24 s on 16 vCPUs (AMD EPYC).", "Together these used 68 vCPU-minutes."]}}